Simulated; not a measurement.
{"molecule": "Co(NO)", "what": "How nitrosylcobalt ionises, takes up an electron and breaks into ions, in the gas", "formula": "CoNO", "ligands": {"NO": "nitrosyl"}, "about": "Each species is calculated as one molecule in vacuum, in its lowest form found. Molecules are chosen to fill series, and some have never been made.", "series": ["The ions of M(NO), in the gas", "The ions of CoL (L neutral), in the gas", "The ions of Co(CO)ₙ(NO), in the gas", "Ions by the loss of NO from M(NO), in the gas", "Ions by the loss of L from CoL (L neutral), in the gas", "Ions by the loss of NO from Co(CO)ₙ(NO), in the gas"], "method": {"program": "PySCF 2.15.1, with density fitting. Our own code converges most of its orbitals, by direct minimisation, moves the atoms, and does some of its sums in a faster order.", "structures": "Relaxed in ωB97X-D3(BJ) and def2-TZVP (def2-SVP on C and H past 12 atoms), with core potentials beyond Kr, and with diffuse s and p functions for an anion. Differences of its forces gave the harmonic vibrations. Hirshfeld's charges and spins rest on spherical, spin-restricted Hartree–Fock atoms in their ground configurations, with fractional fillings.", "search": "A neutral's shapes, conformers and spins were searched with the learned potential OrbMol-v2, and then with DFT. Each ion was relaxed in its likely spins, first in def2-SVP, from the neutral's structure, from forms that the potential proposed and, with up to 8 atoms, from stretched and bent ones. It's the lowest form that any start reached, even if its bonds changed. Other isomers weren't searched for, and may lie lower.", "energies": "Differences of single points on those structures, with all electrons and scalar relativity (X2C), in x2c-TZVPPall with diffuse s, p and d functions (on H, x2c-TZVPall with a diffuse s). Each electronic state is the lowest found in ωB97X-D3(BJ), and the other methods start from it. Open shells are unrestricted, and so is a singlet where that was found to lower it. The main method is ωB97M-V, whose VV10 term is added after convergence, and B2GP-PLYP is a double hybrid. Each species has the spin that is lowest in ωB97M-V, unless all three other functionals put another lower. PBE0, and r²SCAN more so, tend to spread a hole or an extra electron too widely, which makes such ions too stable. An anion counts only if it holds its electron, in ωB97M-V and at its own structure, since the energy of one that doesn't depends on the basis.", "CCSD(T)": "On BHandHLYP's determinant of the same state, in x2c-QZVPPall with diffuse s to f functions (on H, x2c-TZVPPall with diffuse s and p). The empty orbitals are cut to the natural ones with fillings over about 10⁻⁴, and MP2 adds the rest. The valence is correlated, with the outer core of groups 1 to 12 and the filled d shell of groups 13 and 14. It isn't extrapolated to a complete basis.", "shared_terms": "Every method's value includes the same spin–orbit shift, from two-component X2C with Boettger's screening, in a split-valence basis, with 30% exact and 70% non-collinear Slater exchange, whose spin part is scaled where a transition metal's spin would otherwise change. In tests that scaling itself lowered a state by up to 0.14 eV (2% of an ionisation energy), and which states had it isn't recorded. The shift can also miss much of a degenerate level's lowering, which matters most in small radicals of heavy metals. Adiabatic values and thresholds are for 0 K, with the same unscaled zero-point energies. Vertical ones have none. An affinity is positive where the anion lies below the neutral.", "neutrals_whose_search_was_refined_in_PBE0-D3(BJ)_in_dft": ["NO"]}, "checks_against_measurements": ["On 24 measured vertical ionisation energies of transition metals' compounds (d⁰ and d¹⁰ halides and oxides, metallocenes and two carbonyls), ωB97M-V is off by a mean of 0.22 eV (2.3%), which passes the limit of 5% that was set beforehand, as do its trends. Its mean signed error is -0.7%, and its largest is 0.64 eV. Its differences between related molecules are 32% off, and 27 of the 30 that are clearly not zero have the right sign. The other methods' mean errors are PBE0-D3(BJ) 3.5% on 24, r²SCAN-D4 4.2% on 24, B2GP-PLYP-D3(BJ) 4.2% on 24, CCSD(T) 1.6% on 16.", "On 23 measured adiabatic ionisation energies of transition metals' compounds (small oxides, carbonyls, Cp compounds and three monofluorides), ωB97M-V is off by a mean of 0.22 eV (2.9%), which passes the limit of 5% that was set beforehand, as do its trends. It had no case like this one, so this counts as unchecked.", "On 36 measured adiabatic electron affinities of transition metals' compounds (mostly oxides and carbonyls, with only two halides), ωB97M-V is off by a mean of 0.20 eV (9.8%), which passes the limit of 12% that was set beforehand, as do its trends. It had no case like this one, so this counts as unchecked.", "On 14 measured vertical detachment energies (two thirds of them of metal halides' closed-shell anions), ωB97M-V is off by a mean of 0.13 eV (2.7%), but that is too few to judge. It gave no value for 1 more. Its mean signed error is -2.0%, and its largest is 0.22 eV. Its differences between related molecules are 17% off, and 5 of the 5 that are clearly not zero have the right sign. The other methods' mean errors are PBE0-D3(BJ) 11.1% on 14, r²SCAN-D4 15.0% on 14, B2GP-PLYP-D3(BJ) 5.4% on 14, CCSD(T) 1.2% on 14.", "On 16 measured thresholds of dissociative ionisation (of halomethanes, three hydrides and three carbonyls), ωB97M-V is off by a mean of 0.25 eV (2.1%), which passes the limit of 3% that was set beforehand, as do its trends. It had no case like this one, so this counts as unchecked.", "Vertical affinities and the other thresholds have no check of their own."], "check_of_the_search": "120 of these molecules, of up to 25 atoms, were drawn at random and calculated again from other starts, with twice the search. Of 63 main-group ones, 59 kept their ionisation energies and adiabatic affinity within 0.05 eV (about 0.5% of an ionisation energy), and in 1 a value changed by over 0.2 eV or only one search found the ion. Of 57 with a transition metal, 54 kept their ionisation energies and adiabatic affinity within 0.05 eV (about 0.5% of an ionisation energy), and in none a value changed by over 0.2 eV or only one search found the ion.", "check_in_a_second_code": "Psi4 1.11 repeated ωB97M-V's single points for 56 small molecules drawn at random, from its own first guess and with no search for the electronic state. Of 99 adiabatic ionisation energies and affinities, 88 agree within 0.02 eV (about 0.2% of an ionisation energy, or 1% of an affinity), and 9 differ by over 0.1 eV. In 8 of those Psi4's total energies are the higher, as they would be if it stopped in a higher state. The median difference is 0.3 meV. ", "doubts": ["Some of these results are doubtful; see the notes after them."], "ionisation": {"vertical_ionisation_energy": {"eV": {"ωB97M-V": 7.35, "PBE0-D3(BJ)": 7.44, "r²SCAN-D4": 7.53, "B2GP-PLYP-D3(BJ)": 6.71, "CCSD(T)": 7.19}, "agreement": "They agree on its sign, and span 0.82 eV (11% of ωB97M-V's)."}, "adiabatic_ionisation_energy": {"eV": {"ωB97M-V": 7.1, "PBE0-D3(BJ)": 7.22, "r²SCAN-D4": 7.31, "B2GP-PLYP-D3(BJ)": 6.5, "CCSD(T)": 6.97}, "agreement": "They agree on its sign, and span 0.81 eV (11% of ωB97M-V's).", "of_which_eV": {"zero-point": 0.03}}, "the_ion's_relaxation_from_the_neutral's_structure_in_ωB97M-V_eV": -0.28, "the_orbital_that_is_emptied_in_ωB97M-V": {"percent_on": {"Co 4s": 51, "Co 3d": 42}, "rms_radius_Å": 1.4, "note": "One of the two states is a broken-symmetry singlet, which can make this orbital too local.", "without_that_electron_it_is_a": "doublet"}}, "attachment": {"vertical_electron_affinity": {"eV": {"ωB97M-V": 1.2, "PBE0-D3(BJ)": 1.27, "r²SCAN-D4": 1.31, "B2GP-PLYP-D3(BJ)": 1.34, "CCSD(T)": 1.31}, "agreement": "They agree on its sign, and span 0.14 eV (12% of ωB97M-V's)."}, "adiabatic_electron_affinity": {"eV": {"ωB97M-V": 1.32, "PBE0-D3(BJ)": 1.35, "r²SCAN-D4": 1.31, "B2GP-PLYP-D3(BJ)": 1.49, "CCSD(T)": 1.39}, "agreement": "They agree on its sign, and span 0.18 eV (14% of ωB97M-V's).", "of_which_eV": {"zero-point": 0.01}}, "anion's_vertical_detachment_energy": {"eV": {"ωB97M-V": 1.65, "PBE0-D3(BJ)": 1.45, "r²SCAN-D4": 1.41, "B2GP-PLYP-D3(BJ)": 1.54, "CCSD(T)": 1.62}, "agreement": "They agree on its sign, and span 0.24 eV (15% of ωB97M-V's).", "of_which_eV": {"spin–orbit": 0.0}}, "the_ion's_relaxation_from_the_neutral's_structure_in_ωB97M-V_eV": -0.11, "the_extra_electron's_orbital_in_the_relaxed_anion_in_ωB97M-V": {"percent_on": {"Co 3d": 88, "Co 4s": 6, "N 2p": 4}, "rms_radius_Å": 1.0, "without_that_electron_it_is_a": "triplet"}}, "breaking": {"a_threshold_is": "The least energy that an electron has to bring, for two parts at rest in their lowest forms. An ion can appear later than that, since no barrier or rate of breaking is calculated, and attachment happens only at the molecule's resonances, which aren't calculated either. A negative threshold means that the step gives out energy. To break a bond into neutrals or an ion pair, an electron usually has to excite the molecule first, which can take several eV more than the energy given. Only the breaks that are listed were calculated, and another, such as one within a ligand or the loss of H2 or HX, may need less.", "breaks": [{"parts": [{"species": "Co", "name": "cobalt atom", "spins": {"Co": "quartet", "Co⁺": "triplet", "Co⁻": "triplet"}, "in_ωB97M-V_eV": {"adiabatic ionisation energy": 7.25, "adiabatic electron affinity": 1.0}}, {"species": "NO", "name": "nitric oxide", "spins": {"NO": "doublet", "NO⁺": "singlet", "NO⁻": "triplet"}, "in_ωB97M-V_eV": {"adiabatic ionisation energy": 9.35, "adiabatic electron affinity": 0.11}}], "thresholds": [{"bond dissociation energy at 0 K": "Co(NO) → Co + NO", "eV": {"ωB97M-V": 1.26, "PBE0-D3(BJ)": 1.31, "r²SCAN-D4": 1.8, "B2GP-PLYP-D3(BJ)": 0.49, "CCSD(T)": 1.28}, "agreement": "They agree on its sign, and span 1.31 eV (104% of ωB97M-V's).", "of_which_eV": {"zero-point": -0.02}}, {"dissociative ionisation": "e⁻ + Co(NO) → Co⁺ + NO + 2 e⁻", "eV": {"ωB97M-V": 8.56, "PBE0-D3(BJ)": 8.99, "r²SCAN-D4": 9.83, "B2GP-PLYP-D3(BJ)": 7.97, "CCSD(T)": 8.73}, "agreement": "They agree on its sign, and span 1.86 eV (22% of ωB97M-V's).", "of_which_eV": {"zero-point": -0.02}, "dissociation_energy_of_Co(NO)⁺_into_these_in_ωB97M-V_eV": 1.41}, {"dissociative ionisation": "e⁻ + Co(NO) → Co + NO⁺ + 2 e⁻", "eV": {"ωB97M-V": 10.6, "PBE0-D3(BJ)": 10.88, "r²SCAN-D4": 11.38, "B2GP-PLYP-D3(BJ)": 9.83, "CCSD(T)": 10.49}, "agreement": "They agree on its sign, and span 1.55 eV (15% of ωB97M-V's).", "of_which_eV": {"zero-point": 0.01}, "dissociation_energy_of_Co(NO)⁺_into_these_in_ωB97M-V_eV": 3.5}, {"dissociative attachment": "e⁻ + Co(NO) → Co⁻ + NO", "eV": {"ωB97M-V": 0.26, "PBE0-D3(BJ)": 0.44, "r²SCAN-D4": 0.89, "B2GP-PLYP-D3(BJ)": -0.38, "CCSD(T)": 0.22}, "agreement": "They disagree on its sign, and span 1.27 eV (488% of ωB97M-V's).", "of_which_eV": {"zero-point": -0.02}, "dissociation_energy_of_Co(NO)⁻_into_these_in_ωB97M-V_eV": 1.58}, {"dissociative attachment": "e⁻ + Co(NO) → Co + NO⁻", "eV": {"ωB97M-V": 1.15, "PBE0-D3(BJ)": 1.11, "r²SCAN-D4": 1.5, "B2GP-PLYP-D3(BJ)": 0.43, "CCSD(T)": 1.27}, "agreement": "They agree on its sign, and span 1.07 eV (93% of ωB97M-V's).", "of_which_eV": {"zero-point": -0.06}, "dissociation_energy_of_Co(NO)⁻_into_these_in_ωB97M-V_eV": 2.47}, {"ion pair": "e⁻ + Co(NO) → Co⁺ + NO⁻ + e⁻", "eV": {"ωB97M-V": 8.45, "PBE0-D3(BJ)": 8.78, "r²SCAN-D4": 9.53, "B2GP-PLYP-D3(BJ)": 7.9, "CCSD(T)": 8.72}, "agreement": "They agree on its sign, and span 1.63 eV (19% of ωB97M-V's).", "of_which_eV": {"zero-point": -0.06}}]}], "notes": ["In ωB97M-V the lowest dissociative ionisation here is e⁻ + Co(NO) → Co⁺ + NO + 2 e⁻, at 8.56 eV. It's the lowest in the other methods too.", "In ωB97M-V the lowest dissociative attachment here is e⁻ + Co(NO) → Co⁻ + NO, at 0.26 eV. It's the lowest in the other methods too."]}, "structures": [{"species": "Co(NO)", "spin": "singlet", "⟨S²⟩_in_ωB97M-V": 1.95, "spins_relaxed": ["singlet", "triplet"], "electronic_energies_of_other_low_spins_over_this_one_eV": {"triplet": {"ωB97M-V": 0.31, "PBE0-D3(BJ)": 0.0, "r²SCAN-D4": -0.15, "B2GP-PLYP-D3(BJ)": -0.36, "note": "This is a mixture of spins (⟨S²⟩ is 2.69 in ωB97M-V), so the pure triplet's gap may differ much."}}, "starts_relaxed": {"by the learned potential": 18, "by DFT": 10}, "in_ωB97X-D3(BJ)": {"parts": [{"part": "Co", "count": 1, "Hirshfeld_charge_e": 0.26, "Hirshfeld_spin": -1.47}, {"part": "NO", "count": 1, "distances_Å": {"Co–N": 1.748}, "Hirshfeld_charge_e": -0.26, "Hirshfeld_spin": 1.47}], "zero_point_energy_eV": 0.148, "harmonic_wavenumbers_cm⁻¹": "169 503 1710", "atoms_Å": "Co 0.000 0.000 0.000; N -1.202 -1.100 -0.631; O -1.605 -2.203 -0.409"}}, {"species": "Co(NO)⁺", "spin": "doublet", "⟨S²⟩_in_ωB97M-V": 1.56, "spins_relaxed": ["doublet", "quartet"], "electronic_energies_of_other_low_spins_over_this_one_eV": {"quartet": {"ωB97M-V": 0.24, "PBE0-D3(BJ)": 0.26, "r²SCAN-D4": 0.48, "B2GP-PLYP-D3(BJ)": 0.17}}, "starts_relaxed": {"by the learned potential": 28, "by DFT": 10}, "in_ωB97X-D3(BJ)": {"parts": [{"part": "Co", "count": 1, "Hirshfeld_charge_e": 0.76, "Hirshfeld_spin": 1.86}, {"part": "NO", "count": 1, "distances_Å": {"Co–N": 1.756}, "Hirshfeld_charge_e": 0.24, "Hirshfeld_spin": -0.86}], "zero_point_energy_eV": 0.175, "harmonic_wavenumbers_cm⁻¹": "111 250 372 2083", "atoms_Å": "Co 0.000 0.000 0.000; N -1.223 -1.113 -0.592; O -2.006 -1.833 -0.969"}}, {"species": "Co(NO)⁻", "spin": "doublet", "⟨S²⟩_in_ωB97M-V": 2.39, "starts_relaxed": {"by the learned potential": 14, "by DFT": 5}, "in_ωB97X-D3(BJ)": {"parts": [{"part": "Co", "count": 1, "Hirshfeld_charge_e": -0.5, "Hirshfeld_spin": 2.61}, {"part": "NO", "count": 1, "distances_Å": {"Co–N": 1.877}, "Hirshfeld_charge_e": -0.5, "Hirshfeld_spin": -1.61}], "zero_point_energy_eV": 0.136, "harmonic_wavenumbers_cm⁻¹": "180 407 1602", "atoms_Å": "Co 0.000 0.000 0.000; N -1.283 -1.146 -0.752; O -1.582 -2.295 -0.459"}}], "notes_on_the_results": {"doubts": ["The double hybrid lies 0.78 eV outside the other functionals' range for e⁻ + Co(NO) → Co + NO⁺ + 2 e⁻ (and over 0.6 eV for the adiabatic ionisation energy, the vertical ionisation energy and 3 more thresholds). Either side may be wrong, as where one determinant describes a species badly.", "The methods disagree on the spin of Co(NO): the triplet is lower in r²SCAN-D4 and B2GP-PLYP-D3(BJ), by up to 0.36 eV. The relaxed Co(NO) is taken as the singlet in every method.", "In ωB97M-V, Co(NO) is a mixture of spins (⟨S²⟩ is 1.95, against 0.00 for a pure singlet), and no energy is corrected for that.", "The run of Co(NO) with spin–orbit coupling didn't converge in its own spin, so its values lack that shift.", "In ωB97M-V, Co(NO)⁺ is a mixture of spins (⟨S²⟩ is 1.56, against 0.75 for a pure doublet), and no energy is corrected for that.", "In ωB97M-V, Co(NO)⁻ is a mixture of spins (⟨S²⟩ is 2.39, against 0.75 for a pure doublet), and no energy is corrected for that.", "In ωB97M-V, Co(NO)⁺ at the neutral's structure is a mixture of spins (⟨S²⟩ is 1.63, against 0.75 for a pure doublet), and no energy is corrected for that.", "In ωB97M-V, Co(NO)⁻ at the neutral's structure is a mixture of spins (⟨S²⟩ is 2.27, against 0.75 for a pure doublet), and no energy is corrected for that.", "In ωB97M-V, Co(NO) at the anion's structure is a mixture of spins (⟨S²⟩ is 3.37, against 2.00 for a pure triplet), and no energy is corrected for that.", "The lowest state of Co(NO) at the anion's structure differs from the anion's by more than one electron's orbital, so a spectrum's first strong band may be another's."]}, "run_times": ["search over shapes, conformers and spins, with the learned potential OrbMol-v2 (3 atoms): 13 s on 4 vCPUs (AMD EPYC).", "ωB97X-D3(BJ) relaxations of a neutral species, with its vibrations, and its single points in four functionals and with spin–orbit coupling, and its ions at that structure, its Hartree–Fock orbitals and its dipole in small fields, in PySCF, 3 runs (1 to 3 atoms): 32 to 657 s each on 4 vCPUs (AMD EPYC).", "CCSD(T) in a quadruple-zeta basis, in PySCF, 6 runs (3 atoms): 141 to 336 s each on 8 vCPUs (AMD EPYC).", "search over the ions' shapes, conformers and spins, with the learned potential OrbMol-v2 (3 atoms): 20 s on 4 vCPUs (AMD EPYC).", "ωB97X-D3(BJ) relaxations of a cation, with its vibrations, and its single points in four functionals and with spin–orbit coupling, in PySCF, 3 runs (1 to 3 atoms): 20 to 408 s each on 4 vCPUs (AMD EPYC).", "ωB97X-D3(BJ) relaxations of an anion, with its vibrations, and its single points in four functionals and with spin–orbit coupling, in PySCF, 3 runs (1 to 3 atoms): 38 to 432 s each on 4 vCPUs (AMD EPYC).", "CCSD(T) in a quadruple-zeta basis, in PySCF, 6 runs (1 to 2 atoms): 9 to 25 s each on 4 vCPUs (AMD EPYC).", "a repeat of two charges' ωB97M-V single points, for the orbital between them, in PySCF, 2 runs (3 atoms): 60 to 61 s each on 4 vCPUs (AMD EPYC)."]}